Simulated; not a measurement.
{"material": "amorphous SiO₂/largely crystalline HfO₂ with an oxide layer of 50% Be and 50% La, at 3.6×10¹⁴ cations/cm²", "family": "thinner and thicker dipole layers between amorphous silica and largely crystalline hafnia", "design": {"dopant": "La", "codopant": "Be", "share": 50, "cations": 4}, "added_cations_1e14_per_cm2": {"Be": 1.81, "La": 1.81}, "method": "Learned potentials made this structure. NEP89 quenched the two films, and PET-MAD relaxed them, and then, with every mass set to 25 u, melted the middle of the stack at 5000 K, held it at 3200 K for 4.5 ps, cooled it to 1400 K in 9 ps and then to 100 K, and relaxed it. r²SCAN at 500 eV (PAW, Γ point, dipole correction) then relaxed it for up to 12 steps, towards 0.12 eV/Å. Atoms tagged 0 stayed where the potentials put them, and those tagged 2 moved as one body. The undoped stacks' and crystalline oxides' values were calculated beforehand in the DFT code, with the same PAW files. A threshold shift is the vacuum step of a blank, which is the same stack with a layer of HfO₂, less this stack's. The blank's layer has as many cations as this one. What HSE06 adds to the blank is taken from a blank with eight. No cell was tested for whether bonds still join the silica to the hafnia.", "check_against_measurements": "At this dose the method failed its check. With La, Al and Y, mean shifts from the blank were 0.165 V off, where predicting no shift gives 0.166, though the three came out in the measured order. From the stack with no layer, which wasn't the check's zero, they were 0.05 V off. The measured values were interpolated or scaled from other doses, and the other elements and quantities are unchecked at this one. No measured shift was compared for Be. Measured with La alone, in other stacks: −55 mV for each 10¹⁴/cm² (Suarez-Segovia et al., IEEE Electron Device Letters), and −0.35 V from a cap of unknown dose (Sato et al., VLSI Symposium 2008).", "limits": "There is no silicon channel, gate metal or fixed charge, and the layer was put at the interface by hand. The potentials have no explicit long-range electrostatics. PET-MAD's energies favour large dipoles more than r²SCAN's do, so it probably exaggerates differences between layers. The slab's free faces can set its gap. The melt's height is fixed by an assumed volume for each oxide, which the added thickness mostly repeats.", "note": "This is one small glass. Its step scatters from glass to glass by 0.6 to 1.2 V, depending on the layer, so only the mean of many is a prediction. A state's shares are as the DFT code divides it among the atoms, and another division would give other shares.", "zero_of_the_shifts": "The blank only adds HfO₂ to HfO₂, which should shift nothing, yet its vacuum step lies 0.21 ± 0.05 V from that of the stack with no layer, for an unknown cause. So the zero of these shifts is unsure by about that much, and those from the blank were mostly more negative than the measured ones.", "threshold_shift_of_all_cells_V": {"mean": -0.301, "standard_error": 0.077, "cells": 127, "mean_from_the_stack_with_no_layer": -0.089}, "r2SCAN": {"vacuum_step_hafnia_less_silica_eV": -1.458, "slab_gap_eV": 4.26, "highest_filled_state_shares": {"O": 0.94, "Si": 0.0, "Hf": 0.04, "Be": 0.01, "La": 0.01}, "lowest_empty_state_shares": {"O": 0.39, "Si": 0.0, "Hf": 0.61, "Be": 0.0, "La": 0.0}, "threshold_shift_V": -0.244, "largest_force_left_eV_per_angstrom": 0.106, "dopants": {"Be": {"effective_coordination_number": 2.91, "oxygen_bond_angstrom": 1.564, "share_of_its_oxygens_on_Si": 0.0, "share_of_its_oxygens_on_Hf": 1.0}, "La": {"effective_coordination_number": 5.1, "oxygen_bond_angstrom": 2.385, "share_of_its_oxygens_on_Si": 0.36, "share_of_its_oxygens_on_Hf": 0.73}}, "Si_O_Si_bridges": 45, "oxygens_on_one_Si": 6, "O_O_bonds": 0}, "structure_from_the_learned_potentials": {"cell_angstrom": [10.5, 10.5, 27.0], "elements": "O Si Si O O Si Si O O Si O O Si O O O O O Si O O O O O O O O O Si O O Si O O O Si Si O O O Si O O O Si O O Si O O Si Si Si O Si O O O O Si O O Si Si Si O Si Si O O O O O O Hf O Hf Hf O O O O Hf Hf O Hf O O O O O O Hf Hf O O Hf Hf O O Hf O O Hf Hf O O O O Hf Hf O O Hf O O Hf O O O O O Hf O O Hf O Hf O Hf O O O O Hf O O O Hf O O O O Hf Be La O O O Be O La O", "tags": "011101000001011010001111010101010000000011110111101000111001010111011001112211222121221112221211221122122221111211211122121212111222221211221121111111111", "positions_angstrom": [[0.079, 10.281, 7.365], [5.565, 8.838, 14.338], [6.604, 5.803, 9.85], [0.959, 3.539, 9.476], [1.404, 2.57, 7.162], [6.495, 3.679, 8.68], [5.028, 10.358, 6.73], [2.867, 2.865, 5.051], [10.083, 4.404, 7.385], [9.795, 4.608, 5.774], [2.537, 8.238, 8.134], [7.66, 1.594, 11.208], [1.362, 2.436, 5.54], [9.089, 8.139, 11.146], [5.122, 0.557, 10.876], [9.0, 10.304, 5.206], [7.604, 6.925, 9.307], [5.268, 10.115, 8.309], [1.043, 3.939, 7.961], [8.203, 4.44, 5.422], [8.705, 9.149, 8.774], [5.777, 6.508, 11.08], [10.097, 2.77, 11.551], [0.632, 9.108, 9.755], [4.459, 1.349, 6.426], [10.122, 6.933, 14.342], [0.972, 0.906, 5.15], [4.266, 8.678, 10.416], [0.024, 10.211, 5.728], [1.756, 4.591, 11.553], [4.045, 9.175, 6.197], [6.067, 1.93, 11.021], [6.815, 3.069, 7.206], [0.403, 8.743, 5.207], [2.076, 5.134, 7.567], [9.358, 0.05, 8.418], [3.682, 5.298, 7.788], [0.218, 3.483, 5.013], [10.279, 6.094, 5.324], [7.656, 1.917, 5.087], [4.576, 7.53, 11.581], [0.97, 8.778, 12.332], [7.457, 4.38, 9.889], [5.485, 2.749, 12.242], [0.621, 7.326, 5.947], [3.508, 5.372, 9.474], [6.487, 7.574, 14.529], [5.352, 9.784, 9.888], [6.758, 9.189, 10.405], [2.228, 7.192, 5.736], [10.381, 9.126, 11.224], [4.264, 2.882, 5.898], [7.805, 0.562, 5.952], [8.265, 0.832, 7.497], [9.268, 1.475, 11.036], [5.783, 2.511, 9.516], [5.744, 5.171, 8.575], [6.435, 10.212, 5.947], [4.238, 3.925, 7.155], [2.423, 5.762, 10.632], [4.31, 6.599, 7.035], [1.251, 6.635, 9.896], [3.308, 7.849, 6.745], [1.127, 3.162, 11.037], [1.124, 7.839, 8.812], [9.67, 1.19, 9.492], [7.058, 3.302, 5.635], [8.024, 8.322, 9.946], [3.227, 6.677, 11.717], [5.545, 3.432, 5.018], [0.199, 7.421, 7.531], [9.847, 0.097, 11.685], [6.472, 4.171, 17.0], [6.653, 7.089, 17.615], [4.212, 3.73, 20.461], [0.33, 3.733, 21.936], [5.038, 2.572, 14.215], [3.024, 7.545, 16.485], [5.628, 5.485, 19.978], [3.098, 5.48, 20.173], [2.772, 0.228, 21.984], [3.712, 3.896, 14.591], [6.876, 1.979, 21.562], [0.155, 5.511, 17.653], [8.349, 5.48, 20.173], [6.877, 8.978, 21.562], [3.814, 1.03, 13.959], [6.254, 10.3, 14.241], [7.409, 1.786, 17.364], [8.021, 7.228, 21.985], [5.581, 3.733, 21.933], [5.625, 1.983, 19.976], [5.538, 2.144, 17.856], [1.627, 8.977, 21.563], [4.716, 1.727, 16.125], [1.597, 7.01, 17.798], [1.627, 5.479, 21.564], [4.214, 7.23, 20.462], [1.38, 5.156, 15.882], [10.183, 8.828, 16.256], [1.627, 1.979, 21.561], [0.331, 0.232, 21.935], [4.737, 0.226, 18.288], [9.464, 3.73, 20.461], [9.463, 7.231, 20.462], [0.33, 7.234, 21.938], [0.376, 1.984, 19.978], [4.387, 3.758, 18.412], [9.982, 0.114, 18.356], [0.55, 8.814, 17.944], [5.32, 5.559, 17.82], [3.099, 8.979, 20.173], [4.547, 8.964, 15.748], [8.173, 3.396, 16.297], [8.022, 0.228, 21.984], [9.645, 7.179, 18.307], [0.293, 8.883, 14.317], [9.126, 5.197, 16.349], [2.772, 7.226, 21.986], [3.098, 1.981, 20.172], [4.28, 7.448, 18.3], [8.348, 8.98, 20.173], [5.734, 8.933, 17.834], [2.773, 3.729, 21.987], [1.969, 7.493, 14.833], [9.462, 0.23, 20.46], [1.921, 1.718, 16.898], [7.82, 0.481, 15.373], [1.727, 10.303, 14.514], [4.212, 0.23, 20.46], [5.58, 0.234, 21.934], [0.378, 5.484, 19.979], [8.349, 1.981, 20.172], [5.58, 7.233, 21.937], [3.054, 0.455, 15.886], [0.377, 8.983, 19.977], [9.542, 1.865, 16.011], [3.942, 5.744, 16.355], [6.877, 5.479, 21.563], [5.627, 8.983, 19.978], [7.24, 9.61, 16.739], [9.875, 3.648, 18.235], [8.023, 3.729, 21.986], [0.16, 1.823, 17.676], [0.918, 6.305, 14.85], [2.786, 0.051, 12.27], [7.155, 2.502, 14.776], [4.696, 8.484, 12.926], [9.03, 9.887, 14.31], [2.947, 4.757, 15.568], [2.064, 1.916, 11.343], [8.278, 7.382, 15.866], [2.325, 9.432, 17.133]]}, "structure_after_r2SCAN": {"cell_angstrom": [10.5, 10.5, 27.0], "elements": "O Si Si O O Si Si O O Si O O Si O O O O O Si O O O O O O O O O Si O O Si O O O Si Si O O O Si O O O Si O O Si O O Si Si Si O Si O O O O Si O O Si Si Si O Si Si O O O O O O Hf O Hf Hf O O O O Hf Hf O Hf O O O O O O Hf Hf O O Hf Hf O O Hf O O Hf Hf O O O O Hf Hf O O Hf O O Hf O O O O O Hf O O Hf O Hf O Hf O O O O Hf O O O Hf O O O O Hf Be La O O O Be O La O", "tags": "011101000001011010001111010101010000000011110111101000111001010111011001112211222121221112221211221122122221111211211122121212111222221211221121111111111", "positions_angstrom": [[0.079, 10.281, 7.365], [6.044, 8.364, 14.272], [6.776, 5.725, 9.819], [1.005, 3.525, 9.477], [1.404, 2.57, 7.162], [6.554, 3.637, 8.692], [5.028, 10.358, 6.73], [2.867, 2.865, 5.051], [10.083, 4.404, 7.385], [9.795, 4.608, 5.774], [2.537, 8.238, 8.134], [7.786, 1.403, 11.115], [1.362, 2.436, 5.54], [9.139, 8.169, 11.198], [5.21, 0.468, 10.854], [9.0, 10.304, 5.206], [7.816, 6.835, 9.332], [5.268, 10.115, 8.309], [1.043, 3.939, 7.961], [8.203, 4.44, 5.422], [8.719, 9.147, 8.778], [5.91, 6.387, 11.028], [10.164, 2.747, 11.552], [0.638, 9.074, 9.757], [4.459, 1.349, 6.426], [10.731, 6.283, 14.225], [0.972, 0.906, 5.15], [4.326, 8.593, 10.456], [0.024, 10.211, 5.728], [1.824, 4.564, 11.551], [4.045, 9.175, 6.197], [6.206, 1.8, 10.993], [6.815, 3.069, 7.206], [0.403, 8.743, 5.207], [2.076, 5.134, 7.567], [9.358, 0.05, 8.418], [3.682, 5.298, 7.788], [0.218, 3.483, 5.013], [10.279, 6.094, 5.324], [7.656, 1.917, 5.087], [4.728, 7.392, 11.562], [1.146, 8.636, 12.253], [7.588, 4.286, 9.855], [5.772, 2.528, 12.32], [0.621, 7.326, 5.947], [3.561, 5.336, 9.46], [6.961, 7.08, 14.357], [5.391, 9.692, 9.867], [6.776, 9.046, 10.352], [2.228, 7.192, 5.736], [10.475, 9.092, 11.27], [4.264, 2.882, 5.898], [7.805, 0.562, 5.952], [8.265, 0.832, 7.497], [9.404, 1.414, 11.038], [5.858, 2.467, 9.542], [5.851, 5.146, 8.575], [6.435, 10.212, 5.947], [4.238, 3.925, 7.155], [2.487, 5.733, 10.628], [4.31, 6.599, 7.035], [1.315, 6.613, 9.898], [3.308, 7.849, 6.745], [1.197, 3.138, 11.038], [1.136, 7.817, 8.817], [9.784, 1.144, 9.491], [7.058, 3.302, 5.635], [8.116, 8.272, 9.955], [3.347, 6.592, 11.713], [5.545, 3.432, 5.018], [0.199, 7.421, 7.531], [10.048, 0.092, 11.744], [7.063, 3.466, 16.987], [7.221, 6.396, 17.479], [4.846, 3.037, 20.424], [0.964, 3.04, 21.898], [5.606, 1.945, 14.254], [3.607, 6.913, 16.459], [6.261, 4.792, 19.941], [3.732, 4.787, 20.136], [3.406, -0.464, 21.947], [4.268, 3.2, 14.715], [7.51, 1.286, 21.524], [0.715, 4.86, 17.592], [8.983, 4.788, 20.136], [7.51, 8.286, 21.524], [4.303, 0.478, 13.922], [6.782, 9.81, 14.228], [8.019, 1.1, 17.306], [8.655, 6.536, 21.948], [6.215, 3.04, 21.896], [6.259, 1.29, 19.939], [6.151, 1.461, 17.826], [2.261, 8.285, 21.526], [5.316, 1.004, 16.121], [2.175, 6.348, 17.736], [2.26, 4.786, 21.527], [4.847, 6.538, 20.425], [1.943, 4.523, 15.821], [10.716, 8.112, 16.193], [2.26, 1.286, 21.524], [0.965, -0.46, 21.898], [5.355, -0.466, 18.275], [10.098, 3.037, 20.424], [10.097, 6.539, 20.424], [0.964, 6.542, 21.9], [1.01, 1.291, 19.941], [4.985, 3.067, 18.376], [10.576, -0.56, 18.31], [1.09, 8.138, 17.886], [5.901, 4.872, 17.773], [3.733, 8.286, 20.136], [5.089, 8.401, 15.726], [8.777, 2.741, 16.251], [8.656, -0.464, 21.947], [10.232, 6.502, 18.28], [0.873, 8.231, 14.27], [9.69, 4.562, 16.289], [3.405, 6.534, 21.949], [3.732, 1.289, 20.135], [4.882, 6.781, 18.265], [8.982, 8.288, 20.136], [6.341, 8.254, 17.796], [3.406, 3.036, 21.95], [2.564, 6.872, 14.789], [10.096, -0.462, 20.423], [2.505, 1.056, 16.888], [8.408, -0.159, 15.349], [2.229, 9.727, 14.51], [4.846, -0.462, 20.423], [6.214, -0.458, 21.897], [1.011, 4.792, 19.942], [8.982, 1.288, 20.134], [6.214, 6.54, 21.9], [3.622, -0.203, 15.854], [1.011, 8.29, 19.94], [10.141, 1.204, 15.972], [4.509, 5.103, 16.338], [7.511, 4.786, 21.526], [6.261, 8.29, 19.941], [7.816, 8.928, 16.667], [10.471, 2.988, 18.188], [8.656, 3.036, 21.949], [0.747, 1.16, 17.651], [1.523, 5.669, 14.771], [2.911, 0.006, 12.274], [7.756, 1.89, 14.73], [5.038, 8.192, 12.942], [9.564, 9.19, 14.28], [3.499, 4.119, 15.598], [2.141, 1.899, 11.368], [8.787, 6.739, 15.67], [2.866, 8.776, 17.101]]}, "run_times": ["melt and quench of 2 cells with the learned potential PET-MAD, 64 runs (153 atoms): 1,815 to 4,744 s each on 4 vCPUs (AMD EPYC, Intel Xeon).", "r²SCAN relaxation, 127 runs (153 atoms): 96 to 649 s each on 16 vCPUs (AMD EPYC, Intel Xeon).", "HSE06 single point, 4 runs (153 atoms): 370 to 755 s each on 16 vCPUs (AMD EPYC, Intel Xeon)."]}